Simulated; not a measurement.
{"formula": "Li2CaRuF8", "space_group": "Cmmm", "property": "band gap", "method": {"name": "HSE06, without phonons or spin–orbit coupling", "program": "dft", "known_error": "In our one test on a magnet of a 4d or 5d metal HSE06's gap was about 2 eV wider than the measured one, and in 44 magnetic insulators of 3d metals it missed by 0.7 eV on average."}, "notes": ["Whether the gap is direct is judged in the zone of the magnetic cell, which is twice as large as the crystal's primitive cell and folds its bands.", "Excitations within a partly filled d shell can absorb light far below this gap.", "The remaining notes are on the crystal's structure and ground state.", "r²SCAN can choose the wrong magnetic order, or give one to a crystal that really has none."], "caution": "The crystal's structure or ground state is in some doubt; see the notes after the results.", "structure": {"cell": {"a": 6.351, "b": 6.893, "c": 6.761}, "sites": [["Li", "4k", 0, 0, 0.2076], ["Ca", "2b", 0.5, 0, 0], ["Ru", "2c", 0.5, 0, 0.5], ["F", "4i", 0, 0.1844, 0], ["F", "4j", 0, 0.2293, 0.5], ["F", "8o", 0.2947, 0, 0.283]], "relaxed_in": "r²SCAN", "starting_structure": "a calculated one from the Alexandria database"}, "values": {"band_gap_eV": 2.99, "gap_type": "direct", "least_direct_gap_eV": 2.99}, "ground_state": {"method": "r²SCAN", "program": "dft", "energy_above_hull_meV_per_atom": 68, "band_gap_eV": 1.12, "magnetic_order": "antiferromagnetic"}, "notes_on_the_results": {"notes": ["The remaining notes are on the crystal's structure and ground state.", "The ground state leaves out spin–orbit coupling, which is strong on Ru, and can change or remove the moments, and with them the order and any gap."]}, "run_times": {"this_property": ["HSE06 single point with band energies (24 atoms, 32 k-points, bands at 4 k-points, spin-polarised): 59 s on 16 vCPUs (Intel Xeon)."]}}